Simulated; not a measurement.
{"formula": "NbOF3", "space_group": "P2_12_12_1", "property": "band gap under pressure", "method": {"name": "r²SCAN, from cells of slightly less and more volume with the shape and atoms relaxed, at 0 K", "program": "dft", "known_error": "In our tests of r²SCAN on nine mostly stiff crystals without moments, the gap's dE/d ln V was on average 1.0 eV from the measured one and its dE/dP 7 meV per GPa, though a soft crystal's error per GPa can be many times that."}, "notes": ["The remaining notes are on the crystal's structure and ground state.", "In a wide-gap oxide of Ti, V, Nb, Ta, Mo or W, the gap in r²SCAN is typically 0 to 15% below the measured edge of absorption, by our tests."], "caution": "Some of these results are doubtful; see the notes after them.", "structure": {"cell": {"a": 4.983, "b": 5.74, "c": 9.299}, "sites": [["Nb", "4a", 0.1484, 0.0887, 0.1433], ["O", "4a", 0.0149, 0.38, 0.2425], ["F", "4a", 0.027, 0.8749, 0.7385], ["F", "4a", 0.1473, 0.6592, 0.4954], ["F", "4a", 0.2119, 0.1161, 0.5071]], "relaxed_in": "r²SCAN", "starting_structure": "a calculated one from the Materials Project"}, "values": {"gap_slope_with_pressure_meV_per_GPa": -23.7, "gap_slope_with_log_volume_eV": 0.79, "least_direct_gap_slope_with_log_volume_eV": 0.93, "hydrostatic_bulk_modulus_GPa": 33.5}, "ground_state": {"method": "r²SCAN", "program": "dft", "energy_above_hull_meV_per_atom": 0, "band_gap_eV": 4.33, "magnetic_order": "none"}, "notes_on_the_results": {"notes": ["With 2% less and more volume (steps of 0.02 in ln V), and the shape and atoms relaxed, the pressure changes by +0.73 and −0.61 GPa, which is a bulk modulus of 33.5 GPa. Each 1% of volume changes a by 0.52%, b by 0.17% and c by 0.31%.", "The r²SCAN gap changes by −15 meV when squeezed and by +17 meV when stretched, so dE/d ln V is 0.79 eV and dE/dP is −23.7 meV per GPa.", "The least direct gap changes by −17 meV when squeezed and by +21 meV when stretched, so its dE/d ln V is 0.93 eV and its dE/dP is −27.7 meV per GPa.", "A slope of under 1 eV in the volume is within the method's error, so even its sign is unsure."]}, "run_times": {"this_property": ["r²SCAN relaxation in a fixed cell, 6 runs (20 atoms, 144 k-points): from 16 s (3 steps) to 34 s (6 steps) on 16 vCPUs (AMD EPYC), summing to 2.5 min.", "r²SCAN single point with band energies, 3 runs (20 atoms, 36 k-points): from 11 s (bands at 74 k-points) to 15 s (bands at 62 k-points) on 16 vCPUs (AMD EPYC), summing to 39 s.", "Together these used 50 vCPU-minutes."]}}